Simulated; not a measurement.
{"formula": "YCu2ScTe4", "space_group": "P2/m", "property": "Seebeck coefficient against doping and temperature", "of": {"carriers": "electrons"}, "method": {"name": "Boltzmann equation at a constant relaxation time, on r²SCAN's bands with spin–orbit coupling and without rVV10", "program": "The DFT code and BoltzTraP2 26.3.1", "known_error": "In our tests on six undoped semimetals at 300 K, it had the wrong sign in four, and missed the measured coefficients by 9 to 177 μV/K. In later tests with the DFT code on ScAs and WSi₂, whose bands overlap by over 1 eV, it had the right signs, and missed their small coefficients by up to 7 μV/K. In our tests on 18 doped crystals with gaps under 1 eV in r²SCAN, it missed 76 measured coefficients by 24 μV/K in the median, and nine in ten by under 100."}, "notes": ["BoltzTraP2 interpolated the bands from 348 k-points that symmetry leaves distinct, and misses further points near the edges by about 1 meV.", "The undoped values hang on the gap, and the coefficient above all on the assumption that electrons and holes have the same relaxation time.", "Each mass is that of one parabolic band with as many electrons and the same conductivity or Seebeck coefficient. Those are of the electrons alone, and count the undoped crystal's own among them.", "The values without an axis are for grains of all orientations side by side. In so low a symmetry the axes are the conductivity's principal ones, which are found anew at each doping and temperature.", "While one sign of carrier conducts, the coefficient depends on how the relaxation time changes with energy, and not on its length. The second set of values has scattering in proportion to the density of states, which in doped crystals missed measurements by more, nearly always falling short, and sometimes had the wrong sign.", "Doping only moves the Fermi level in the static crystal's bands, which is crude at 10²¹ per cm³. Phonon drag and polarons are left out, and whether the crystal can be so doped or so heated isn't calculated.", "The remaining notes are on the crystal's structure and ground state.", "r²SCAN+rVV10 puts Cu's and Ag's filled d levels too high, so such a compound's gap is typically 0.6 to 1.1 eV too narrow, and can close.", "With spin–orbit coupling a gap in r²SCAN+rVV10 is usually too narrow, so it needn't be nearer the real one than the gap without."], "caution": "Some of these results are doubtful; see the notes after them.", "structure": {"cell": {"a": 6.823, "b": 4.247, "c": 7.403, "beta": 92.5}, "sites": [["Y", "1a", 0, 0, 0], ["Cu", "2m", 0.3754, 0, 0.3522], ["Sc", "1f", 0, 0.5, 0.5], ["Te", "2m", 0.245, 0, 0.6725], ["Te", "2n", 0.2621, 0.5, 0.1811]], "relaxed_in": "r²SCAN+rVV10", "starting_structure": "a calculated one, made by putting other elements into a structure from the Materials Project or the Crystallography Open Database and relaxing it with the learned potential PET-OMat"}, "values": {"net_doping_per_cm3": [1e+18, 1e+19, 1e+20, 1e+21], "seebeck_coefficient_microvolt_per_K": {"300 K": [-238, -183, -62, -61], "600 K": [16, -148, -133, -102], "900 K": [42, -18, -186, -130]}, "seebeck_coefficient_with_scattering_by_density_of_states_microvolt_per_K": {"300 K": [-178, -128, -18, 19], "600 K": [12, -91, -47, 22], "900 K": [37, 8, -64, 12]}, "seebeck_coefficient_by_axis_microvolt_per_K": {"best conducting": {"300 K": [-250, -183, -61, -47], "600 K": [16, -163, -122, -88], "900 K": [47, -20, -169, -120]}, "second": {"300 K": [-233, -183, -61, -92], "600 K": [-35, -136, -128, -141], "900 K": [6, -30, -164, -166]}, "third": {"300 K": [-212, -183, -66, -30], "600 K": [75, -122, -168, -54], "900 K": [70, 1, -243, -74]}}, "conductivity_over_relaxation_time_1e18_per_ohm_m_s": {"300 K": [0.099, 0.72, 5.5, 31], "600 K": [0.68, 0.87, 5.0, 30], "900 K": [2.0, 2.0, 4.5, 28]}, "conductivity_over_relaxation_time_by_axis_1e18_per_ohm_m_s": {"best conducting": {"300 K": [0.16, 1.2, 9.2, 41], "600 K": [1.1, 1.4, 8.1, 39], "900 K": [2.8, 2.8, 6.7, 36]}, "second": {"300 K": [0.077, 0.55, 4.2, 36], "600 K": [0.53, 0.69, 3.7, 35], "900 K": [1.6, 1.7, 3.4, 33]}, "third": {"300 K": [0.056, 0.39, 3.1, 17], "600 K": [0.46, 0.53, 3.0, 16], "900 K": [1.6, 1.5, 3.4, 15]}}, "undoped_seebeck_coefficient_microvolt_per_K": {"300 K": 36, "600 K": 42, "900 K": 48}, "undoped_seebeck_coefficient_with_scattering_by_density_of_states_microvolt_per_K": {"300 K": 51, "600 K": 28, "900 K": 41}, "undoped_seebeck_coefficient_by_axis_microvolt_per_K": {"best conducting": {"300 K": 69, "600 K": 45, "900 K": 54}, "second": {"300 K": -92, "600 K": -18, "900 K": 11}, "third": {"300 K": 89, "600 K": 101, "900 K": 77}}, "undoped_conductivity_over_relaxation_time_1e18_per_ohm_m_s": {"300 K": 0.07, "600 K": 0.69, "900 K": 2.0}, "undoped_conductivity_over_relaxation_time_by_axis_1e18_per_ohm_m_s": {"best conducting": {"300 K": 0.12, "600 K": 1.1, "900 K": 2.8}, "second": {"300 K": 0.049, "600 K": 0.52, "900 K": 1.6}, "third": {"300 K": 0.044, "600 K": 0.47, "900 K": 1.6}}, "undoped_carriers_of_each_sign_per_cm3": {"300 K": 4.2e+17, "600 K": 5e+18, "900 K": 1.7e+19}, "fermi_level_above_the_conduction_band_bottom_eV": {"300 K": [-0.04, 0.03, 0.17, 0.42], "600 K": [-0.06, -0.02, 0.14, 0.39], "900 K": [-0.07, -0.05, 0.09, 0.35]}, "conductivity_mass_in_electron_masses": {"300 K": [0.38, 0.39, 0.51, 0.9], "600 K": [0.46, 0.47, 0.57, 0.93], "900 K": [0.59, 0.6, 0.67, 1.0]}, "seebeck_mass_in_electron_masses": {"300 K": [0.38, 0.39, 0.45, 2.1], "600 K": [0.44, 0.45, 0.56, 1.8], "900 K": [0.64, 0.65, 0.77, 1.7]}, "highest_power_factor_over_relaxation_time_1e10_W_per_m_K2_s": {"300 K": 12, "600 K": 32, "900 K": 48}, "doping_at_that_power_factor_per_cm3": {"300 K": 1e+21, "600 K": 1e+21, "900 K": 1e+21}, "seebeck_coefficient_at_that_power_factor_microvolt_per_K": {"300 K": -61, "600 K": -102, "900 K": -130}, "with_a_coefficient_of_at_least_100_microvolt_per_K": {"highest_power_factor_over_relaxation_time_1e10_W_per_m_K2_s": {"300 K": 2.6}, "doping_at_that_power_factor_per_cm3": {"300 K": 2e+19}, "seebeck_coefficient_at_that_power_factor_microvolt_per_K": {"300 K": -132}}, "gap_of_these_bands_eV": 0.13}, "ground_state": {"method": "r²SCAN+rVV10", "program": "dft", "energy_above_hull_meV_per_atom": 29, "magnetic_order": "none"}, "notes_on_the_results": {"notes": ["The undoped crystal's own electrons and holes change the coefficient by 10 μV/K or more up to 10¹⁸ per cm³ at 300 K, up to 10¹⁹ at 600 K and up to 10²⁰ at 900 K, and the second set's often at heavier doping and lower temperature too. Those values, of which some even have their sign reversed, hang on the gap, and on giving electrons and holes the same relaxation time. r²SCAN usually makes a gap too narrow. HSE06 gives these bands a gap of 0.49 eV.", "The bands have a gap of 0.13 eV, against a gap of 0.33 eV without spin–orbit coupling. A narrow gap or an overlap can change much with the method, and these results with it.", "Within 0.3 eV of their bottom, the conduction bands have minima at the zone-boundary point k = (0.5, 0.5, −0.5) (one valley). Here k is in the reciprocal axes of the conventional cell. Valleys with a barrier of under 15 meV between them count as one.", "The highest power factor is sought among the dopings of 10¹⁷ to 10²¹ per cm³ that give the coefficient the carriers' own sign, and leave the Fermi level within 0.5 eV of the gap. At 300, 600 and 900 K it is still rising at one of those limits. At 300 K its coefficient is under 100 μV/K in size, so the carriers' own conduction of heat would leave a poor thermoelectric."]}, "run_times": {"this_property": ["r²SCAN single point, 2 runs (8 atoms): 7 s (48 k-points) and 16 s (180 k-points) on 4 vCPUs (AMD EPYC).", "r²SCAN single point with band energies (8 atoms, 120 k-points, bands at 155 k-points): 9 s on 16 vCPUs (AMD EPYC).", "r²SCAN single point with band energies (8 atoms, 120 k-points, bands at 10 k-points): 13 s on 4 vCPUs (AMD EPYC).", "r²SCAN+SOC single point with band energies, 3 runs (8 atoms, 90 k-points): from 14 s (bands at 56 k-points) to 32 s (bands at 212 k-points) on 16 vCPUs (AMD EPYC), summing to 64 s.", "BoltzTraP2, band interpolation and Boltzmann transport (8 atoms, 7 bands, 348 irreducible k-points): 5 s on 4 vCPUs (Intel Xeon).", "BoltzTraP2, band interpolation and search for valleys (8 atoms, 7 bands, 348 irreducible k-points): 3 s on 4 vCPUs (Intel Xeon).", "Together these used 22 vCPU-minutes."]}}